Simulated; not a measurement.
{"material": "Pt(111) on Si₃N₄(10−10) (β-silicon nitride structure)", "family": "metal films on covalent crystals", "design": {"metal": "Pt(111)", "substrate": "Si3N4(10-10)"}, "interface": "Pt(111) on Si₃N₄(10−10) (β-silicon nitride structure)", "metal_structure": "fcc", "model": "A clean film on a clean face, at 0 K. It is strained to a common cell with at least six of its atoms to a layer, and never to a smaller one or a multiple of that, even where the two lattices match, so it usually meets the face at many different sites. The work of adhesion is the work to part them, or twice the metal's surface energy if that is less. The contact angle follows from it by the Young–Dupré equation.", "method": "r²SCAN+rVV10 with PAW at 450 eV, in the DFT code. The learned potential PET-MAD searched for the face's reconstruction and the film's placing, and DFT relaxed the lowest that it found, with the ceramic's lower half held and the film's outer layers rigid. There is no dipole correction. Each material's crystal and surface energy, and an insulator's band edges, were calculated once beforehand, and aren't among this design's timed runs.", "check_against_measurements": {"summary": "This method failed its check. The work of adhesion was compared with published wetting, mostly read at second hand. Nearly all is of liquid drops, whose works were divided by 0.78, the median ratio of the liquids' measured tensions to the calculated surface energies. On 27 pairs, changes were 0.65 J/m² off, where 0.45 was allowed and predicting none gives 0.61, and the values were 0.7 J/m² too high on average, perhaps because the measured faces were oxidised. Changes of metal on one crystal were 0.44 off, against 0.70, and changes of crystal 0.92, against 0.36. The angle was not scored, and the height and the barrier are unchecked. Only six of the listed crystals were compared, and no film of Sb, Bi or a compound.", "properties": {}}, "known_limit": "The work to part is the strained film's, while the metal's surface energy is the unstrained one. The contact angle, the cap on the work of adhesion and any interface energy therefore mix the two, and may be biased where the strain changes the film's area by over 5%, as it does in this cell. The size of that bias wasn't calculated.", "work_of_adhesion_J_per_m2": 2.24, "work_to_part_J_per_m2": 2.24, "work_to_part_before_sides_relax_J_per_m2": 3.59, "work_to_part_by_PET_MAD_J_per_m2": 1.72, "given_back_as_sides_relax_J_per_m2": {"film": 0.38, "ceramic": 0.98}, "contact_angle_degrees": 86, "metal_surface_energy_J_per_m2": 2.1, "ceramic_surface_energy_mean_of_both_faces_J_per_m2": 2.86, "first_layer_above_highest_ceramic_atom_angstrom": 1.9, "first_layer_to_nearest_ceramic_atom": {"Pt–Si": {"least_angstrom": 2.28, "mean_angstrom": 2.86, "film_atoms": 14, "film_atoms_near_the_least": 5, "near_means_within_angstrom": 0.35}, "Pt–N": {"least_angstrom": 2.08, "mean_angstrom": 2.73, "film_atoms": 14, "film_atoms_near_the_least": 5, "near_means_within_angstrom": 0.35}}, "in_the_top_angstrom_of_a_cell_of_the_bare_face": "3 N and 3 Si", "area_angstrom2": 88.2, "film_principal_strains": [-0.0049, -0.051], "angle_as_laid_between_film_shortest_in_plane_bond_and_face_shortest_repeat_degrees": 23.6, "k_mesh": [3, 3, 1], "electron_barrier_with_HSE06_edges_eV": 4.0, "ceramic_HSE06_gap_on_its_mesh_eV": 5.77, "barrier_range_over_the_middle_atoms_eV": 1.01, "barrier_definition": "The bulk's HSE06 conduction edge, lined up on the electrostatic potential at the slab's middle atoms, less the slab's r²SCAN+rVV10 Fermi level. The range is the span of those atoms' line-ups. That span is between single sites of a thin, relaxed slab, and isn't the mean's error. In 173 test designs the innermost atoms alone moved the mean by at most about 0.25 eV.", "bulk_HSE06_and_r2SCAN_edges_seconds_on_16_CPUs": 40, "structure_relaxed_by_PET_MAD": {"cell_angstrom": [[-7.595, 5.808, 0.0], [-7.595, -5.808, 0.0], [0.0, 0.0, 31.681]], "elements": ["Si", "Si", "Si", "Si", "N", "N", "N", "N", "N", "N", "N", "N", "N", "N", "N", "N", "Si", "Si", "Si", "Si", "Si", "Si", "Si", "Si", "N", "N", "N", "N", "N", "N", "N", "N", "Si", "Si", "Si", "Si", "Si", "Si", "Si", "Si", "N", "N", "N", "N", "N", "N", "N", "N", "N", "N", "N", "N", "Si", "Si", "Si", "Si", "Si", "Si", "Si", "Si", "N", "N", "N", "N", "N", "N", "N", "N", "N", "N", "N", "N", "Si", "Si", "Si", "Si", "Si", "Si", "Si", "Si", "N", "N", "N", "N", "N", "N", "N", "N", "Si", "Si", "Si", "Si", "Si", "Si", "Si", "Si", "N", "N", "N", "N", "N", "N", "N", "N", "N", "N", "N", "N", "Si", "Si", "Si", "Si", "Pt", "Pt", "Pt", "Pt", "Pt", "Pt", "Pt", "Pt", "Pt", "Pt", "Pt", "Pt", "Pt", "Pt", "Pt", "Pt", "Pt", "Pt", "Pt", "Pt", "Pt", "Pt", "Pt", "Pt", "Pt", "Pt", "Pt", "Pt", "Pt", "Pt", "Pt", "Pt", "Pt", "Pt", "Pt", "Pt", "Pt", "Pt", "Pt", "Pt", "Pt", "Pt", "Pt", "Pt", "Pt", "Pt", "Pt", "Pt", "Pt", "Pt", "Pt", "Pt", "Pt", "Pt", "Pt", "Pt"], "positions_angstrom": [[-6.897, 3.63, 6.013], [-6.897, 0.726, 6.013], [-6.897, -5.082, 6.013], [-6.897, -2.178, 6.013], [-10.948, -0.727, 5.623], [-3.353, 2.177, 5.623], [-10.948, 2.177, 5.623], [-3.353, -0.727, 5.623], [-13.818, -0.726, 5.5], [-6.223, 2.178, 5.5], [-6.223, -3.63, 5.5], [-6.223, -0.726, 5.5], [-8.542, -2.178, 6.26], [-8.542, -5.082, 6.26], [-8.542, 0.726, 6.26], [-8.542, 3.63, 6.26], [-9.547, -0.726, 6.452], [-9.547, -3.63, 6.452], [-9.547, 2.178, 6.452], [-1.952, -0.726, 6.452], [-12.309, -0.726, 6.474], [-4.714, 2.178, 6.474], [-12.309, 2.178, 6.474], [-4.714, -0.726, 6.474], [-5.263, 3.63, 7.446], [-5.263, 0.726, 7.446], [-12.858, 0.726, 7.446], [-5.263, -2.178, 7.446], [-9.944, -0.726, 8.165], [-9.944, -3.63, 8.165], [-9.944, 2.178, 8.165], [-2.349, -0.726, 8.165], [-10.021, -2.178, 9.063], [-2.426, 0.726, 9.063], [-10.021, 0.726, 9.063], [-10.021, 3.63, 9.063], [-5.419, 3.63, 9.233], [-5.419, 0.726, 9.233], [-13.014, 0.726, 9.233], [-5.419, -2.178, 9.233], [-13.874, -0.726, 9.655], [-6.279, 2.178, 9.655], [-6.279, -3.63, 9.655], [-6.279, -0.726, 9.655], [-8.632, -2.178, 10.09], [-1.037, 0.726, 10.09], [-8.632, 0.726, 10.09], [-8.632, 3.63, 10.09], [-11.47, -2.178, 10.01], [-3.875, 0.726, 10.01], [-11.47, 0.726, 10.01], [-3.875, -2.178, 10.01], [-7.807, -0.726, 10.495], [-7.807, -3.63, 10.495], [-7.807, 2.178, 10.495], [-7.807, 5.082, 10.495], [-11.229, -2.183, 11.738], [-3.645, 0.726, 11.744], [-11.237, 0.721, 11.736], [-3.64, -2.176, 11.74], [-7.604, -0.723, 12.211], [-7.598, -3.622, 12.196], [-7.595, 2.172, 12.208], [-7.596, 5.08, 12.201], [-10.411, -0.727, 12.221], [-10.406, -3.633, 12.217], [-10.412, 2.171, 12.204], [-2.813, -0.722, 12.208], [-5.202, 3.619, 12.448], [-5.201, 0.723, 12.496], [-12.801, 0.724, 12.46], [-5.2, -2.168, 12.475], [-13.626, -0.74, 12.909], [-6.037, 2.181, 12.941], [-6.038, -3.626, 12.91], [-6.05, -0.726, 12.95], [-8.997, -0.725, 13.254], [-8.984, -3.63, 13.24], [-8.998, 2.163, 13.229], [-1.398, -0.724, 13.23], [-9.021, -2.18, 14.194], [-1.388, 0.727, 14.183], [-9.022, 0.729, 14.211], [-9.044, 3.616, 14.152], [-13.827, -0.76, 14.612], [-6.255, 2.2, 14.654], [-6.292, -3.627, 14.604], [-6.327, -0.724, 14.663], [-6.329, 3.642, 15.633], [-6.289, 0.742, 15.61], [-6.261, -5.094, 15.519], [-6.338, -2.199, 15.609], [-9.208, -2.197, 15.938], [-1.576, 0.718, 15.928], [-9.186, 0.739, 15.963], [-9.257, 3.636, 15.871], [-10.038, -0.733, 16.333], [-10.078, -3.651, 16.304], [-10.083, 2.181, 16.356], [-2.491, -0.71, 16.221], [-4.882, 3.632, 16.629], [-4.807, 0.72, 16.48], [-12.375, 0.724, 16.377], [-4.826, -2.187, 16.423], [-7.675, -2.256, 16.68], [-7.58, -5.125, 16.594], [-7.623, 0.814, 16.675], [-7.739, 3.701, 16.605], [-11.618, -0.699, 17.001], [-4.024, 2.168, 17.078], [-11.692, 2.171, 17.024], [-4.033, -0.749, 16.947], [-3.536, -1.243, 19.149], [-6.25, -0.861, 19.329], [-7.826, -2.861, 18.681], [-1.916, 0.816, 19.181], [-7.354, 1.447, 18.63], [-8.923, -0.504, 19.314], [-10.57, -2.511, 19.175], [-4.6, 1.224, 19.24], [-10.055, 2.042, 19.057], [-11.668, -0.071, 19.215], [-5.704, 3.665, 19.166], [-5.177, -3.399, 19.16], [-14.608, 0.438, 18.559], [-8.228, 3.927, 18.617], [-1.942, -0.604, 21.524], [-4.71, -0.196, 21.621], [-6.326, -2.29, 21.608], [-7.909, -4.31, 21.239], [-5.844, 2.324, 21.545], [-7.452, 0.26, 21.573], [-9.032, -1.883, 21.599], [-3.075, 1.874, 21.61], [-8.486, 2.752, 21.257], [-10.133, 0.678, 21.571], [-11.778, -1.433, 21.619], [-11.188, 3.137, 21.557], [-12.848, 1.049, 21.567], [-6.894, 4.828, 21.332], [-0.533, 0.008, 23.914], [-3.246, 0.423, 23.914], [-4.873, -1.652, 23.914], [-6.501, -3.726, 23.914], [-4.331, 2.912, 23.914], [-5.958, 0.837, 23.914], [-7.586, -1.237, 23.914], [-9.213, -3.311, 23.914], [-7.043, 3.327, 23.914], [-8.671, 1.252, 23.914], [-10.298, -0.822, 23.914], [-9.756, 3.741, 23.914], [-11.383, 1.667, 23.914], [-13.011, -0.407, 23.914], [-3.427, -1.099, 26.181], [-6.139, -0.684, 26.181], [-7.767, -2.758, 26.181], [-1.799, 0.976, 26.181], [-7.224, 1.805, 26.181], [-8.852, -0.269, 26.181], [-10.479, -2.343, 26.181], [-4.512, 1.39, 26.181], [-9.937, 2.22, 26.181], [-11.564, 0.146, 26.181], [-5.597, 3.88, 26.181], [-5.054, -3.173, 26.181], [-14.277, 0.561, 26.181], [-8.309, 4.295, 26.181]]}, "structure_relaxed_by_DFT": {"cell_angstrom": [[-7.595, 5.808, 0.0], [-7.595, -5.808, 0.0], [0.0, 0.0, 31.681]], "elements": ["Si", "Si", "Si", "Si", "N", "N", "N", "N", "N", "N", "N", "N", "N", "N", "N", "N", "Si", "Si", "Si", "Si", "Si", "Si", "Si", "Si", "N", "N", "N", "N", "N", "N", "N", "N", "Si", "Si", "Si", "Si", "Si", "Si", "Si", "Si", "N", "N", "N", "N", "N", "N", "N", "N", "N", "N", "N", "N", "Si", "Si", "Si", "Si", "Si", "Si", "Si", "Si", "N", "N", "N", "N", "N", "N", "N", "N", "N", "N", "N", "N", "Si", "Si", "Si", "Si", "Si", "Si", "Si", "Si", "N", "N", "N", "N", "N", "N", "N", "N", "Si", "Si", "Si", "Si", "Si", "Si", "Si", "Si", "N", "N", "N", "N", "N", "N", "N", "N", "N", "N", "N", "N", "Si", "Si", "Si", "Si", "Pt", "Pt", "Pt", "Pt", "Pt", "Pt", "Pt", "Pt", "Pt", "Pt", "Pt", "Pt", "Pt", "Pt", "Pt", "Pt", "Pt", "Pt", "Pt", "Pt", "Pt", "Pt", "Pt", "Pt", "Pt", "Pt", "Pt", "Pt", "Pt", "Pt", "Pt", "Pt", "Pt", "Pt", "Pt", "Pt", "Pt", "Pt", "Pt", "Pt", "Pt", "Pt", "Pt", "Pt", "Pt", "Pt", "Pt", "Pt", "Pt", "Pt", "Pt", "Pt", "Pt", "Pt", "Pt", "Pt"], "positions_angstrom": [[-6.897, 3.63, 6.013], [-6.897, 0.726, 6.013], [-6.897, -5.082, 6.013], [-6.897, -2.178, 6.013], [-10.948, -0.727, 5.623], [-3.353, 2.177, 5.623], [-10.948, 2.177, 5.623], [-3.353, -0.727, 5.623], [-13.818, -0.726, 5.5], [-6.223, 2.178, 5.5], [-6.223, -3.63, 5.5], [-6.223, -0.726, 5.5], [-8.542, -2.178, 6.26], [-8.542, -5.082, 6.26], [-8.542, 0.726, 6.26], [-8.542, 3.63, 6.26], [-9.547, -0.726, 6.452], [-9.547, -3.63, 6.452], [-9.547, 2.178, 6.452], [-1.952, -0.726, 6.452], [-12.309, -0.726, 6.474], [-4.714, 2.178, 6.474], [-12.309, 2.178, 6.474], [-4.714, -0.726, 6.474], [-5.263, 3.63, 7.446], [-5.263, 0.726, 7.446], [-12.858, 0.726, 7.446], [-5.263, -2.178, 7.446], [-9.944, -0.726, 8.165], [-9.944, -3.63, 8.165], [-9.944, 2.178, 8.165], [-2.349, -0.726, 8.165], [-10.021, -2.178, 9.063], [-2.426, 0.726, 9.063], [-10.021, 0.726, 9.063], [-10.021, 3.63, 9.063], [-5.419, 3.63, 9.233], [-5.419, 0.726, 9.233], [-13.014, 0.726, 9.233], [-5.419, -2.178, 9.233], [-13.874, -0.726, 9.655], [-6.279, 2.178, 9.655], [-6.279, -3.63, 9.655], [-6.279, -0.726, 9.655], [-8.632, -2.178, 10.09], [-1.037, 0.726, 10.09], [-8.632, 0.726, 10.09], [-8.632, 3.63, 10.09], [-11.47, -2.178, 10.01], [-3.875, 0.726, 10.01], [-11.47, 0.726, 10.01], [-3.875, -2.178, 10.01], [-7.807, -0.726, 10.495], [-7.807, -3.63, 10.495], [-7.807, 2.178, 10.495], [-7.807, 5.082, 10.495], [-11.226, -2.172, 11.734], [-3.641, 0.738, 11.741], [-11.236, 0.732, 11.734], [-3.638, -2.165, 11.737], [-7.601, -0.713, 12.207], [-7.594, -3.615, 12.19], [-7.592, 2.179, 12.21], [-7.594, 5.082, 12.2], [-10.407, -0.716, 12.211], [-10.401, -3.622, 12.208], [-10.41, 2.182, 12.197], [-2.81, -0.712, 12.2], [-5.199, 3.633, 12.442], [-5.198, 0.741, 12.488], [-12.802, 0.735, 12.451], [-5.201, -2.152, 12.464], [-13.624, -0.728, 12.905], [-6.032, 2.196, 12.942], [-6.036, -3.611, 12.9], [-6.046, -0.706, 12.94], [-8.996, -0.709, 13.242], [-8.981, -3.615, 13.226], [-8.999, 2.177, 13.22], [-1.399, -0.713, 13.22], [-9.025, -2.164, 14.175], [-1.389, 0.74, 14.166], [-9.031, 0.745, 14.2], [-9.054, 3.628, 14.144], [-13.838, -0.749, 14.608], [-6.25, 2.221, 14.658], [-6.311, -3.604, 14.584], [-6.334, -0.693, 14.645], [-6.377, 3.66, 15.627], [-6.318, 0.758, 15.615], [-6.299, -5.069, 15.5], [-6.364, -2.171, 15.581], [-9.218, -2.175, 15.91], [-1.592, 0.738, 15.903], [-9.2, 0.754, 15.948], [-9.279, 3.654, 15.859], [-10.072, -0.719, 16.294], [-10.108, -3.624, 16.246], [-10.11, 2.195, 16.351], [-2.516, -0.687, 16.184], [-4.947, 3.658, 16.695], [-4.827, 0.746, 16.494], [-12.395, 0.746, 16.325], [-4.839, -2.157, 16.368], [-7.691, -2.23, 16.657], [-7.605, -5.103, 16.589], [-7.65, 0.827, 16.679], [-7.77, 3.714, 16.602], [-11.639, -0.653, 16.987], [-4.015, 2.193, 17.09], [-11.736, 2.196, 16.993], [-4.048, -0.735, 16.931], [-3.522, -1.254, 19.122], [-6.24, -0.868, 19.274], [-7.827, -2.874, 18.654], [-1.911, 0.8, 19.125], [-7.36, 1.478, 18.665], [-8.924, -0.505, 19.252], [-10.551, -2.527, 19.128], [-4.595, 1.211, 19.203], [-10.046, 2.048, 19.013], [-11.643, -0.06, 19.19], [-5.685, 3.691, 18.949], [-5.162, -3.399, 19.136], [-14.569, 0.426, 18.546], [-8.273, 3.982, 18.614], [-1.884, -0.64, 21.457], [-4.669, -0.215, 21.542], [-6.276, -2.312, 21.521], [-7.867, -4.313, 21.136], [-5.808, 2.321, 21.412], [-7.401, 0.25, 21.499], [-8.99, -1.909, 21.51], [-3.025, 1.838, 21.521], [-8.433, 2.719, 21.16], [-10.083, 0.64, 21.502], [-11.737, -1.473, 21.526], [-11.134, 3.1, 21.471], [-12.811, 1.01, 21.503], [-6.839, 4.82, 21.115], [-0.49, -0.052, 23.808], [-3.203, 0.363, 23.808], [-4.83, -1.712, 23.808], [-6.458, -3.786, 23.808], [-4.288, 2.852, 23.808], [-5.915, 0.778, 23.808], [-7.543, -1.297, 23.808], [-9.17, -3.371, 23.808], [-7.0, 3.267, 23.808], [-8.628, 1.192, 23.808], [-10.255, -0.882, 23.808], [-9.713, 3.682, 23.808], [-11.34, 1.607, 23.808], [-12.968, -0.467, 23.808], [-3.384, -1.158, 26.074], [-6.096, -0.744, 26.074], [-7.724, -2.818, 26.074], [-1.756, 0.916, 26.074], [-7.181, 1.746, 26.074], [-8.809, -0.329, 26.074], [-10.436, -2.403, 26.074], [-4.469, 1.331, 26.074], [-9.894, 2.16, 26.074], [-11.521, 0.086, 26.074], [-5.554, 3.82, 26.074], [-5.011, -3.233, 26.074], [-14.234, 0.501, 26.074], [-8.266, 4.235, 26.074]]}, "notes_on_the_results": {"warnings": ["The ceramic's top, from which the height is taken, is at its highest Si, and 0.40 Å above the bare face's. Of the atoms in its outer 1 Å, 5 of 12 Si have risen by 0.13 to 0.99 Å, 3 of 12 N have risen by 0.15 to 0.32 Å, 3 of 12 Si have sunk by 0.10 to 0.22 Å and 3 of 12 N have sunk by 0.19 to 0.36 Å. The rest have kept their heights within 0.1 Å."]}, "run_times": ["search of a film's placings with PET-MAD (168 atoms): 170 s on 16 vCPUs (AMD EPYC).", "r²SCAN+rVV10 relaxation of a slab, 6 runs (56 to 168 atoms): 107 to 992 s each on 16 vCPUs (AMD EPYC, Intel Xeon).", "r²SCAN+rVV10 levels of a slab (168 atoms): 211 s on 16 vCPUs (AMD EPYC)."]}